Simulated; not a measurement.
{"formula": "Sr3EuN2Cl2", "space_group": "Cm", "property": "refractive index and optical absorption", "method": {"name": "r²SCAN by independent particles, moved to HSE06's gap, without excitons, local fields, phonons or spin–orbit coupling", "program": "dft", "known_error": "Our tests don't cover a spectrum that fails its checks."}, "notes": ["Coordinates of k are in the reciprocal axes of the conventional cell.", "The remaining notes are on the crystal's structure and ground state.", "r²SCAN can make the volume of a compound of divalent Eu 5% too small.", "r²SCAN puts europium's filled 4f states too high, so the real gap may be much wider than r²SCAN's.", "r²SCAN can choose the wrong magnetic order, or give one to a crystal that really has none."], "caution": "Some of these results are doubtful; see the notes after them.", "structure": {"cell": {"a": 14.213, "b": 3.854, "c": 6.671, "beta": 98.93}, "sites": [["Sr", "2a", 0, 0, 0], ["Sr", "2a", 0.1963, 0, 0.7345], ["Sr", "2a", 0.5031, 0, 0.5024], ["Eu", "2a", 0.6897, 0, 0.2272], ["N", "2a", 0.1004, 0, 0.362], ["N", "2a", 0.5994, 0, 0.8732], ["Cl", "2a", 0.3477, 0, 0.1203], ["Cl", "2a", 0.8494, 0, 0.6143]], "relaxed_in": "r²SCAN", "starting_structure": "a calculated one, made by putting other elements into a structure from the Materials Project or the Crystallography Open Database and relaxing it with the learned potential PET-OMat"}, "values": {"refractive_index_at_589_nm": null, "onset_of_direct_absorption_at_1_per_μm_eV": null}, "ground_state": {"method": "r²SCAN", "program": "dft", "energy_above_hull_meV_per_atom": 9, "magnetic_order": "ferromagnetic", "kind_of_order_is_decided_in_this_method": false}, "notes_on_the_results": {"notes": ["The unshifted direct gap is under 0.15 eV. The dipoles grow as one over that gap, and a shift doesn't shrink them, so the absorption near the edge can be far too high. So none of the figures in these notes is given as a value.", "Optical spectrum by independent particles, in the DFT code with r²SCAN, without excitons, local fields, phonons or spin–orbit coupling. Every transition is moved up by 1.35 eV, which makes the least direct gap 1.44 eV, as in HSE06. That is also its band gap, to within 0.02 eV.", "The transition across r²SCAN's least direct gap, at the zone-boundary point k = (1, 0, 0), is weak: its Kane energy 2|p|²/m is 0.03 eV, as a mean over polarisations. No transition at that point up to 3.0 eV higher has a mean Kane energy of 1 eV.", "Averaged over polarisations, absorption reaches 1 per μm (10⁴ cm⁻¹) at 1.44 eV, which is 0.01 eV above the band gap of 1.42 eV, and 10 per μm at 1.61 eV. At 589 nm (2.10 eV) it is 13 per μm.", "The polarisations' onsets lie close together: their spread, from where one reaches 1 per μm to where all do, is 0.05 eV.", "Up to 8 eV, the mean ε₂, smoothed by 0.1 eV, has peaks of 3.9 at 1.8 eV, 3.8 at 5.8 eV and 3.5 at 7.3 eV.", "With the ions held, the mean permittivity is 5.28 in the static limit, for a long-wave index of 2.30 and a birefringence of 0.108. At 589 nm the mean refractive index is 2.03 (2.02 along b, 2.04 at 22° from c and 2.03 at 13° from a), with a birefringence of 0.023. That photon's energy lies above the direct gap, so the index there is the real part of a complex one, and can change fast with the wavelength. The mean index doesn't rise from 656 nm to 486, where it is 2.18 and 1.88, so it has no Abbe number.", "Sunlight (AM1.5G) offers 31.9 mA/cm² above the band gap of 1.42 eV, of which a film 500 nm thick on a mirror, with no reflection at its front, absorbs 31.2. With only the radiative loss of a perfect absorber with that gap, the film's efficiency would be 32.3%.", "The shift exceeds the gap that it corrects, so the strength of the absorption near the edge is uncertain. In a magnet one shift for all transitions is crude, and those within an ion's own shell, which colour many such crystals, are missing. r²SCAN misplaces the f levels of Eu, so the transitions from or to them are unreliable.", "The remaining notes are on the crystal's structure and ground state.", "The magnetic order is undecided, since the lowest states are too close to rank with confidence."]}, "run_times": {"this_property": ["HSE06 single point with band energies (8 atoms, 36 k-points, bands at 6 k-points, spin-polarised): 24 s on 16 vCPUs (Intel Xeon).", "r²SCAN single point with independent-particle optics (8 atoms, 540 k-points, 270-point k-mesh for the optics, 101 bands, k·p interpolation between the k-points, spin-polarised): 77 s on 16 vCPUs (Intel Xeon).", "r²SCAN single point with independent-particle optics (8 atoms, 540 k-points, 1 k-point for the optics, 38 empty bands, spin-polarised): 2.9 min on 16 vCPUs (Intel Xeon).", "Together these used 74 vCPU-minutes."]}}